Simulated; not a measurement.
{"material": "amorphous Sb₁₈Se₅₃S₂₉", "nominal_atomic_percent": {"S": 29.0, "Sb": 18.0, "Se": 53.0}, "how_its_cells_were_made": "A learned potential (a NEP) cooled 6 melts of about 100 atoms (starting temperature 1200 K) at 0.7 K/ps, under 0.3 GPa, and another, PET-MAD, annealed them. VASP, in r²SCAN+rVV10 without spin, then relaxed each glass's atoms and volume at 0 K. The melts were cooled under a load, which was chosen to bring six trial glasses near their measured densities. So fast a quench leaves more disorder than a real glass has, and the composition may really crystallise or unmix.", "cell": "Number 1 of 6. One cell's values scatter about the glass's.", "atoms_in_the_cell": {"S": 29, "Sb": 18, "Se": 53}, "structure": {"method": "A learned potential's quench, last relaxed in r²SCAN+rVV10 by our DFT code.", "cubic_cell_side_angstrom": 14.274, "positions_angstrom": {"S": [[4.14, 9.72, 4.4], [8.6, 2.56, 8.5], [7.45, 10.52, 3.06], [10.57, 4.03, 5.86], [0.35, 3.93, 13.48], [4.85, 7.87, 3.86], [2.14, 5.85, 1.55], [9.7, 12.92, 4.31], [5.83, 2.22, 11.59], [10.78, 4.23, 2.42], [2.12, 1.57, 1.4], [12.17, 3.2, 1.38], [12.31, 10.72, 5.65], [6.69, 3.3, 8.21], [9.35, 3.51, 12.16], [8.95, 10.96, 7.33], [13.87, 5.05, 3.96], [2.72, 3.78, 6.74], [11.37, 3.59, 11.84], [13.44, 7.54, 6.7], [4.95, 1.23, 3.52], [12.57, 13.43, 1.68], [1.85, 7.82, 12.49], [0.23, 1.66, 4.01], [3.89, 9.01, 0.82], [0.56, 0.49, 9.43], [8.77, 14.11, 11.35], [13.58, 2.1, 9.27], [2.62, 13.42, 4.94]], "Sb": [[2.72, 4.44, 13.29], [0.11, 13.31, 7.45], [13.35, 13.74, 4.05], [8.82, 13.3, 6.71], [14.13, 4.81, 1.47], [11.47, 11.09, 8.02], [1.52, 8.17, 0.69], [6.69, 12.95, 11.87], [9.78, 5.57, 0.52], [6.43, 10.29, 5.32], [12.74, 7.18, 3.7], [6.94, 14.0, 3.34], [10.22, 13.45, 13.26], [6.28, 3.04, 4.44], [3.99, 9.03, 12.61], [0.26, 9.79, 6.11], [11.38, 1.54, 10.37], [2.71, 12.23, 0.61]], "Se": [[4.24, 2.95, 10.14], [12.79, 6.93, 0.99], [5.86, 5.92, 0.93], [3.55, 8.63, 7.85], [13.77, 2.15, 6.05], [7.41, 7.77, 8.99], [8.47, 1.62, 4.19], [11.1, 7.49, 11.5], [6.13, 12.85, 5.67], [11.99, 6.44, 9.6], [10.06, 4.16, 8.03], [9.7, 1.18, 0.58], [9.74, 9.4, 14.2], [7.5, 6.5, 7.16], [13.06, 11.29, 1.52], [5.9, 13.27, 9.31], [11.38, 13.63, 7.92], [1.56, 0.15, 14.08], [7.81, 6.82, 12.32], [10.41, 10.75, 10.49], [11.43, 2.02, 5.7], [5.81, 11.04, 8.78], [12.43, 0.02, 12.16], [7.4, 9.78, 13.8], [3.54, 10.39, 9.4], [2.35, 2.56, 11.43], [5.61, 6.0, 12.88], [4.71, 6.46, 5.56], [9.53, 10.79, 3.77], [2.64, 12.52, 6.96], [7.52, 4.26, 1.17], [14.11, 11.07, 8.84], [1.84, 5.87, 9.52], [3.28, 4.62, 4.81], [4.86, 0.52, 12.54], [3.34, 11.63, 12.44], [7.36, 0.89, 0.3], [11.51, 7.81, 7.71], [0.58, 8.65, 3.7], [7.18, 12.76, 0.27], [5.67, 1.98, 6.76], [12.89, 8.7, 12.28], [1.21, 12.2, 3.72], [8.24, 6.03, 3.8], [3.99, 6.72, 9.17], [1.13, 5.23, 7.37], [3.82, 2.8, 0.79], [7.11, 10.29, 11.54], [0.45, 11.14, 14.09], [12.31, 10.99, 11.65], [8.4, 5.07, 10.86], [8.62, 7.61, 5.41], [9.23, 7.85, 1.72]]}}, "density": {"method": "The volume that VASP's r²SCAN+rVV10 gave after the learned potential's quench.", "known_error": "It was about 4% under the measured density in 32 chalcogenide glasses and films.", "g_per_cm3": 4.17}, "thermal_conductivity": {"method": "Calculated by the harmonic theory of Allen and Feldman, in r²SCAN+rVV10 without spin, by our plane-wave PAW DFT code. That relaxed the cell's atoms again at its volume, to 0.003 eV/Å, and found its force constants by perturbation theory, at 300 eV and Γ. They were interpolated to 4×4×4 wavevectors. The long-ranged forces of the Born charges are left out in this cell, where the filled and empty levels at that k-point, which may be a defect's, lie within 0.5 eV, and the levels there are smeared by 0.05 eV. A mode's diffusivity sums its couplings to the others by the heat flux, and we gave that sum's delta function a Gaussian's standard deviation of 0.4 meV, which is four spacings of the lower half of the modes. The modes have Bose–Einstein statistics, and the structure is frozen at every temperature. Anharmonicity, the long free paths of sound waves, any electrons' heat and a film's interfaces are left out.", "known_error": "It usually reads low, and it failed its check on changes. For about 35 chalcogenide glasses and films at room temperature, it gave a median of about 0.75 of the measured value, and 0.6 to 1.15 for eight in ten. Most bulk selenides read about 0.7, as did Ge₂Sb₂Te₅, the best-measured film, while one laboratory's films and two Te-rich glasses mostly read high. It followed the changes among bulk Ge–Ga–Se glasses, but among like tellurides it did worse than assuming none. Other temperatures are unchecked, and many such glasses soften or crystallise below 600 K.", "cautions": ["Some of these results are doubtful; see the notes after them."], "at_300_k_w_per_m_k": 0.134, "along_x_y_and_z_at_300_k_w_per_m_k": [0.123, 0.147, 0.133], "by_temperature_w_per_m_k": {"100 K": 0.125, "150 K": 0.13, "200 K": 0.132, "250 K": 0.133, "300 K": 0.134, "400 K": 0.135, "500 K": 0.135, "600 K": 0.135}, "notes_on_the_results": {"cautions": ["In this cell, some interpolated modes away from Γ are imaginary, and are left out."]}}, "run_times": ["r²SCAN+rVV10 relaxation, perturbation theory and Allen–Feldman sums in our DFT code (100 atoms): 965 s on 16 vCPUs (AMD EPYC)."]}